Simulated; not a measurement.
{"formula": "Eu2Ta2O7", "space_group": "Cmcm", "property": "electric field gradients and quadrupole couplings", "method": {"name": "r²SCAN", "program": "dft", "known_error": "In our tests on 74 crystals, none a known magnet or with a U, 83 quadrupole couplings lay typically 10% from the measured ones, but small ones can be far off, and in four salts with nearly degenerate d orbitals Fe's Mössbauer splittings were mostly 1.6 to 3 times too large."}, "notes": ["The gradients are for atoms at rest. Vzz is the tensor's principal value of largest size. A coupling is the size of eQVzz/h, for the isotope's tabulated quadrupole moment Q (Stone, IAEA, INDC(NDS)-0833, 2021). A site's number counts its element's sites in the structure's order.", "Spin–orbit coupling is left out, which can move the gradients at and beside Eu and Ta. In our tests it moved some heavy elements' by next to nothing, and Bi's in Bi₂Se₃ by over half.", "We haven't compared a gradient at Eu with measurement, so the known error doesn't cover it.", "The gradients are those of the magnetic state, whose order, uneven filling of the orbitals or slight distortion can give a site a gradient or an asymmetry that the structure's symmetry forbids. Where it makes a site's atoms differ, the largest is given. An NQR line leaves out the hyperfine field of that order, which would split it.", "The remaining notes are on the crystal's structure and ground state.", "r²SCAN can make the volume of a compound of divalent Eu 5% too small.", "r²SCAN can choose the wrong magnetic order in a metal."], "caution": "Some of these results are doubtful; see the notes after them.", "values": {"sites": {"Eu1": {"Vzz_1e21_V_per_m2": 19.8, "asymmetry": 0.58, "isotope": "151Eu", "quadrupole_coupling_size_MHz": 432, "highest_NQR_line_MHz": 123}, "Eu2": {"Vzz_1e21_V_per_m2": 4.82, "asymmetry": 0.45, "isotope": "151Eu", "quadrupole_coupling_size_MHz": 105, "highest_NQR_line_MHz": 30.5}, "Ta1": {"Vzz_1e21_V_per_m2": -6.95, "asymmetry": 0.19, "isotope": "181Ta", "quadrupole_coupling_size_MHz": 533, "highest_NQR_line_MHz": 114}, "Ta2": {"Vzz_1e21_V_per_m2": -12.1, "asymmetry": 0.59, "isotope": "181Ta", "quadrupole_coupling_size_MHz": 931, "highest_NQR_line_MHz": 192}, "O1": {"Vzz_1e21_V_per_m2": 1.63, "asymmetry": 0.39, "Vzz_axis": "at 16° to its shortest bond (to Ta)", "isotope": "17O", "quadrupole_coupling_size_MHz": 1.01, "highest_NQR_line_MHz": 0.295}, "O2": {"Vzz_1e21_V_per_m2": -1.37, "asymmetry": 0.99, "isotope": "17O", "quadrupole_coupling_size_MHz": 0.846, "highest_NQR_line_MHz": 0.224}, "O3": {"Vzz_1e21_V_per_m2": 2.03, "asymmetry": 0.08, "Vzz_axis": "along a (towards a neighbouring Ta)", "isotope": "17O", "quadrupole_coupling_size_MHz": 1.26, "highest_NQR_line_MHz": 0.376}, "O4": {"Vzz_1e21_V_per_m2": 1.09, "asymmetry": 0.78, "Vzz_axis": "towards a neighbouring Ta", "isotope": "17O", "quadrupole_coupling_size_MHz": 0.672, "highest_NQR_line_MHz": 0.184}, "O5": {"Vzz_1e21_V_per_m2": -1.27, "asymmetry": 0.2, "Vzz_axis": "at 23° to its shortest bond (to Ta)", "isotope": "17O", "quadrupole_coupling_size_MHz": 0.788, "highest_NQR_line_MHz": 0.235}}}, "structure": {"cell": {"a": 3.969, "b": 27.15, "c": 5.643}, "sites": [["Eu", "4c", 0, 0.2845, 0.25], ["Eu", "4c", 0, 0.5555, 0.25], ["Ta", "4c", 0, 0.1593, 0.25], ["Ta", "4c", 0, 0.9457, 0.25], ["O", "4a", 0, 0, 0], ["O", "4c", 0, 0.4516, 0.25], ["O", "4c", 0, 0.6517, 0.25], ["O", "8f", 0, 0.1001, 0.0124], ["O", "8f", 0, 0.2079, 0.0082]], "relaxed_in": "r²SCAN", "starting_structure": "a measured one from the Crystallography Open Database"}, "ground_state": {"method": "r²SCAN", "program": "dft", "energy_above_hull_meV_per_atom": 0, "magnetic_order": "ferromagnetic", "kind_of_order_is_decided_in_this_method": false}, "notes_on_the_results": {"notes": ["By Löwdin's projections, O1's p orbital along the axis of Vzz holds 1.63 electrons, and the two across it 1.68 each on average; O2's p orbital along the axis of Vzz holds 1.69 electrons, and the two across it 1.64 each on average; O3's p orbital along the axis of Vzz holds 1.61 electrons, and the two across it 1.68 each on average. These counts move charge from anions to cations, so they compare only between sites with like neighbours, and to about 0.03 electron. In our tests an imbalance of under 0.2 electron followed the gradient poorly.", "At Eu1, Eu2, Ta1 and Ta2, a coarser mesh of k-points may change the gradient by up to a quarter, or by 0.04 × 10²¹ V/m² where it is small.", "Where the asymmetry is near 1, Vzz's sign and axis say little.", "The remaining notes are on the crystal's structure and ground state.", "The magnetic order is undecided, since the lowest states are too close to rank with confidence.", "r²SCAN puts europium's filled 4f states too high, which often closes a gap, and then makes its magnetic order unreliable. In that functional the crystal's electrons nearly fill whole bands, so the real one may well be a semiconductor.", "Spin–orbit coupling takes the ground state's density of states at the Fermi level from 0.44 to 0.73 per eV per atom. So large a change may come from a sharp peak, and is then unreliable."]}, "run_times": {"this_property": ["r²SCAN single point with electric field gradients, 2 runs (22 atoms, spin-polarised): 1.9 min (405 k-points) and 3.9 min (720 k-points) on 16 vCPUs (AMD EPYC).", "r²SCAN single point (22 atoms, 405 k-points, spin-polarised): 2.2 min on 16 vCPUs (AMD EPYC).", "Together these used 2.1 vCPU-hours."]}}